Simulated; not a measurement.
{"stack_from_the_bottom_up": "W(110) | TiSi(010)", "subject": "The electrical resistance and the adhesion of a clean, sharp join of two conductors, as at the floor of a via in a chip's wiring.", "series": ["Sharp joins with W(110) (what changes is the other conductor, and with it the match of the lattices)", "Sharp joins with TiSi(010) (what changes is the other conductor, and with it the match of the lattices)"], "method": {"structure": "Plane-wave PAW r²SCAN in our DFT code, at 0 K, with a smooth cutoff centred on 450 eV and no spin–orbit coupling. The slab has 101 atoms and 64 Å², with vacuum beyond it and a dipole correction. Its crystals share one plane lattice, at which each bulk was relaxed along the normal. Each lead's outer planes keep that bulk's spacing, and the upper ones move as one block. The rest was relaxed with 12 k-points in the plane and 0.2 eV of Gaussian smearing, without spin.", "search": "The learned potentials PET-MAD-XS and PET-MAD proposed forms, in 360 relaxations and short anneals. Those varied each crystal's translation and twin, and the number of each lead's atoms at its face (by whole formula units), which come from or go to its bulk. 2 of 2 independent searches ended within 0.01 J/m² of PET-MAD's lowest. r²SCAN relaxed 4 forms, and the lowest that kept both leads' crystals whole is given. The faces, their terminations and orientation, and the repeat were chosen, and not searched. The interfaces were kept sharp, so mixing and reaction weren't tried.", "resistance": "Landauer transmission at zero bias between two semi-infinite perfect crystals, from plane-wave PAW DFT in our DFT code, in r²SCAN, PBEsol, LAK (the meta-GGA of Lebeda, Aschebrock and Kümmel) and PBEsol+SOC (with spin–orbit coupling), all on one structure. The junction's potential comes from a slab of 186 atoms, with about 15 Å or more of each crystal, k-points that span 38 Å or more, a Gaussian smearing of 0.1 eV and no search for lower electronic states. Each crystal's potential comes from a bulk run of its own. The plane waves fade out smoothly around 360 eV in r²SCAN, 330 eV in PBEsol, 570 eV in LAK and 330 eV in PBEsol+SOC. The conductance per area, G, is averaged over the electrons' energies at 300 K, with the atoms at rest, and is summed over 1,125 inequivalent k-points in r²SCAN, which the program refined. With G₁ and G₂ the perfect crystals' ballistic conductances, the specific resistance is 1/G − (1/G₁ + 1/G₂)/2, a formula that takes the arriving electrons' directions to be randomised. 1 fΩ m² is 10⁻¹⁵ Ω m².", "adhesion": "The work of adhesion parts two materials. A bare lead is left with a perfect, pure face, for which any atoms come from or go to its bulk. Each half keeps the stack's plane lattice, and was shaken and relaxed by r²SCAN, with no search for reconstructions. The energies are single points with 30 k-points and 0.15 eV of smearing, extrapolated to none, each with a search for lower electronic states, which tries other magnetic orders in r²SCAN only. PBEsol and RPBE use r²SCAN's structures, scaled evenly to their own mean volume of the two leads."}, "checks_and_errors": {"resistance": "This method missed its lab check. On sharp joins of 27 pairs of elemental metals, the main method differed from the resistances measured in cold, mostly sputtered multilayers by a factor of 1.8 on average, with 16 too high, and several off by over threefold. A magnet counted by a quarter of the sum of its two spins' resistances. Without the 4 pairs that mix most in those samples the mean factor was 1.6. Where two pairs' measurements differ by over 75%, it ordered them rightly 83% of the time. Through a layer of h-BN it was many orders of magnitude under the one measurement, whose transferred sheet may not have been in clean contact. We found no usable measurement for a conducting liner, a residue or a compound's join. As a second code, SIESTA with TBtrans repeated 88 of our smaller junctions in PBEsol, on the same structures and by the same formula. Of those, 53 had a liner or residue, and 81 were drawn at random. It gave no result on 2 more. It hadn't finished 2 more. Our DFT code's whole resistance differed from SIESTA's by a median 1.9%, and by at most 17%.", "adhesion": "Works of adhesion missed our lab check, on 12 similar pairs, nearly all with Cu. Clean cells at 0 K differed from the measurements, most of which were made hot, by 99% of their size on average (10 too high).", "our_tests_of_these_stacks": "In 12 stacks, longer leads with refined k-points moved the resistance by under 4%, but by 9% through graphene. In eight, denser k-points moved the work by under 1%. Relaxing 4 Å more of each lead moved the work by up to 3%, and the resistance by up to 4% in six joins and by 5, 9 and 21% through three crystalline films. In 12 joins drawn at random, a search of twice the effort from another seed found a form over 0.01 J/m² lower once, by 0.02 J/m². Another orientation can change both values far more. ", "limits": "A real join is often rough, mixed or contaminated. A small repeat has no widely spaced misfit dislocations, and fixes the crystals' orientation and strain."}, "layers_in_r²SCAN": {"lower W": {"crystal": "bcc", "surface_cells": 9, "principal_strains_in_the_plane_percent": [2.5, -1.6], "strain_along_the_normal_percent": -0.4}, "upper TiSi": {"crystal": "FeB type", "axes_of_its_indices_A": [6.5, 3.6, 5.0], "surface_cells": 2, "principal_strains_in_the_plane_percent": [1.6, -2.4], "strain_along_the_normal_percent": 0.1, "least_angle_between_its_closest_rows_and_those_of_the_crystal_below_deg": 4}, "atoms_added_to_the_lower_and_the_upper_lead's_perfect_face": [0, 0]}, "resistance": {"by_method": {"r²SCAN": {"specific_resistance_fOhm_m2": 5.41, "conductance_per_fOhm_m2": 0.1255, "perfect_crystal's_ballistic_conductance_per_fOhm_m2": {"lower W": 0.799, "upper TiSi": 0.259}, "percent_of_channels_reflected": {"lower W": 84.3, "upper TiSi": 51.5}, "percent_that_must_reflect_for_want_of_a_channel_at_the_same_wavevector_of_this_cell": {"lower W": 68.0, "upper TiSi": 3.0}, "program's_estimate_of_the_k_sum's_error_in_the_conductance_percent": 0.8}, "PBEsol": {"specific_resistance_fOhm_m2": 5.1, "conductance_per_fOhm_m2": 0.1323, "perfect_crystal's_ballistic_conductance_per_fOhm_m2": {"lower W": 0.882, "upper TiSi": 0.265}, "percent_of_channels_reflected": {"lower W": 85.0, "upper TiSi": 50.0}, "percent_that_must_reflect_for_want_of_a_channel_at_the_same_wavevector_of_this_cell": {"lower W": 70.0, "upper TiSi": 1.0}, "program's_estimate_of_the_k_sum's_error_in_the_conductance_percent": 0.8}, "LAK": {"specific_resistance_fOhm_m2": 5.9, "conductance_per_fOhm_m2": 0.1167, "perfect_crystal's_ballistic_conductance_per_fOhm_m2": {"lower W": 0.7, "upper TiSi": 0.257}, "percent_of_channels_reflected": {"lower W": 83.3, "upper TiSi": 54.5}, "percent_that_must_reflect_for_want_of_a_channel_at_the_same_wavevector_of_this_cell": {"lower W": 65.0, "upper TiSi": 4.0}, "program's_estimate_of_the_k_sum's_error_in_the_conductance_percent": 1.0}, "PBEsol+SOC": {"specific_resistance_fOhm_m2": 5.46, "conductance_per_fOhm_m2": 0.1243, "perfect_crystal's_ballistic_conductance_per_fOhm_m2": {"lower W": 0.745, "upper TiSi": 0.262}, "percent_of_channels_reflected": {"lower W": 83.3, "upper TiSi": 52.5}, "percent_that_must_reflect_for_want_of_a_channel_at_the_same_wavevector_of_this_cell": {"lower W": 66.0, "upper TiSi": 2.0}, "program's_estimate_of_the_k_sum's_error_in_the_conductance_percent": 0.9}}, "range_across_methods_as_percent_of_their_mean": 14.7, "what_it_adds_to_a_via_of_10_by_10_nm_in_r²SCAN_ohm": 54.1, "specific_resistance_if_the_join_scattered_every_electron_at_random_from_r²SCAN's_leads_fOhm_m2": 2.56}, "adhesion": {"lower W | upper TiSi": {"work_of_adhesion_J_m2": {"r²SCAN": 4.07, "PBEsol": 4.32, "RPBE": 3.51}, "work_functions_of_the_parted_faces_in_r²SCAN_eV": {"lower half": 4.79, "upper half": 3.95}}}, "with_copper_for_comparison": {"Cu(111) | W(110)": {"specific_resistance_fOhm_m2": {"r²SCAN": 3.02, "PBEsol": 2.52, "LAK": 4.1, "PBEsol+SOC": 2.96}, "work_of_adhesion_J_m2": {"r²SCAN": 3.84, "PBEsol": 4.06, "RPBE": 3.1}}, "Cu(111) | TiSi(010)": {"specific_resistance_fOhm_m2": {"r²SCAN": 6.02, "PBEsol": 5.89, "LAK": 6.13}, "work_of_adhesion_J_m2": {"r²SCAN": 2.62, "PBEsol": 2.87, "RPBE": 2.01}}}, "bonds_and_charges_in_r²SCAN": {"lower W | upper TiSi": {"spacing_of_the_two_first_layers_A": 2.19, "their_ranges_of_heights_A": [0.29, 0.21], "pairs_of_the_two_materials": {"W-Si": {"shortest_A": 2.48, "within_3.07_A": {"per_nm2": 17.1, "mean_A": 2.66}}, "W-Ti": {"shortest_A": 2.57, "within_3.48_A": {"per_nm2": 20.2, "mean_A": 2.95}}}, "atoms_at_the_interface": {"lower W": {"W": {"atoms": 9, "mean_bader_charge_e": -0.07, "mean_hirshfeld_moment_muB": 0.0}}, "upper TiSi": {"Ti": {"atoms": 4, "mean_bader_charge_e": 1.24, "mean_hirshfeld_moment_muB": 0.0}, "Si": {"atoms": 4, "mean_bader_charge_e": -1.04, "mean_hirshfeld_moment_muB": 0.0}}}}, "the leads' deeper relaxed planes": {"lower W": {"W": {"atoms": 18, "mean_bader_charge_e": 0.01, "mean_hirshfeld_moment_muB": 0.0}}, "upper TiSi": {"Ti": {"atoms": 12, "mean_bader_charge_e": 1.25, "mean_hirshfeld_moment_muB": 0.0}, "Si": {"atoms": 12, "mean_bader_charge_e": -1.28, "mean_hirshfeld_moment_muB": 0.0}}}, "net_bader_charge_e_per_nm2": {"lower W": -0.8, "upper TiSi": 0.8}}, "notes": ["r²SCAN found moments of up to 0.4 μB in the stack and 0.4 μB in the upper half, counting the slab's far faces. The other methods' single points lost them, so those moments may be an artefact of r²SCAN."], "structure": {"about": "The relaxed slab. Its first 18 atoms and its next 24 are perfect crystal, which the lower and the upper lead continue.", "cell_A": [[8.2162, 0.0, 0.0], [2.4355, 7.8405, 0.0], [0.0, 0.0, 36.0]], "atoms_A": [["W", 3.45, 5.227, 8.733], ["W", 0.0, 0.0, 8.733], ["W", 7.202, 2.614, 8.733], ["W", 6.188, 5.227, 8.733], ["W", 2.739, 0.0, 8.733], ["W", 1.725, 2.614, 8.733], ["W", 8.927, 5.227, 8.733], ["W", 5.477, 0.0, 8.733], ["W", 4.463, 2.614, 8.733], ["W", 4.312, 6.534, 6.5], ["W", 0.862, 1.307, 6.5], ["W", 8.065, 3.92, 6.5], ["W", 7.051, 6.534, 6.5], ["W", 3.601, 1.307, 6.5], ["W", 2.587, 3.92, 6.5], ["W", 9.789, 6.534, 6.5], ["W", 6.34, 1.307, 6.5], ["W", 5.326, 3.92, 6.5], ["Ti", 1.46, 3.274, 24.925], ["Ti", 6.786, 7.195, 24.925], ["Ti", 6.324, 2.249, 24.925], ["Ti", 3.434, 6.169, 24.925], ["Si", 2.118, 0.835, 24.925], ["Si", 7.443, 4.755, 24.925], ["Si", 9.514, 7.519, 24.925], ["Si", 4.188, 3.599, 24.925], ["Ti", 0.29, 0.83, 26.742], ["Ti", 5.616, 4.751, 26.742], ["Ti", 3.643, 1.856, 26.742], ["Ti", 8.969, 5.776, 26.742], ["Si", 7.849, 3.27, 26.742], ["Si", 4.959, 7.19, 26.742], ["Si", 2.889, 4.426, 26.742], ["Si", 5.779, 0.506, 26.742], ["Ti", 1.46, 3.274, 28.559], ["Ti", 6.786, 7.195, 28.559], ["Ti", 6.324, 2.249, 28.559], ["Ti", 3.434, 6.169, 28.559], ["Si", 2.118, 0.835, 28.559], ["Si", 7.443, 4.755, 28.559], ["Si", 9.514, 7.519, 28.559], ["Si", 4.188, 3.599, 28.559], ["W", 0.766, 1.35, 15.48], ["W", 8.054, 3.82, 15.36], ["W", 7.037, 6.45, 15.3], ["W", 3.593, 1.43, 15.591], ["W", 2.602, 4.029, 15.422], ["W", 9.759, 6.454, 15.415], ["W", 6.26, 1.198, 15.397], ["W", 5.361, 4.016, 15.485], ["W", 4.382, 6.67, 15.404], ["W", 1.723, 2.596, 13.227], ["W", 8.941, 5.215, 13.163], ["W", 5.464, 0.008, 13.173], ["W", 4.459, 2.621, 13.243], ["W", 3.454, 5.235, 13.199], ["W", -0.001, -0.006, 13.215], ["W", 7.181, 2.609, 13.181], ["W", 6.182, 5.225, 13.163], ["W", 2.739, 0.022, 13.215], ["W", 2.59, 3.918, 10.97], ["W", 9.792, 6.536, 10.972], ["W", 6.339, 1.307, 10.967], ["W", 5.317, 3.916, 10.97], ["W", 4.312, 6.543, 10.969], ["W", 0.864, 1.308, 10.979], ["W", 8.07, 3.914, 10.968], ["W", 7.046, 6.533, 10.962], ["W", 3.598, 1.316, 10.976], ["Ti", 1.404, 3.189, 17.695], ["Ti", 6.901, 7.413, 17.685], ["Ti", 6.37, 2.387, 17.71], ["Ti", 3.32, 6.032, 17.713], ["Si", 2.075, 0.614, 17.533], ["Si", 7.406, 4.888, 17.499], ["Si", 9.623, 7.79, 17.544], ["Si", 4.003, 3.448, 17.548], ["Ti", 0.33, 0.887, 19.5], ["Ti", 5.546, 4.695, 19.44], ["Ti", 3.61, 1.788, 19.449], ["Ti", 8.974, 5.829, 19.453], ["Si", 7.854, 3.354, 19.486], ["Si", 4.951, 7.143, 19.453], ["Si", 2.845, 4.361, 19.492], ["Si", 5.859, 0.559, 19.489], ["Ti", 1.443, 3.263, 21.324], ["Ti", 6.803, 7.217, 21.293], ["Ti", 6.341, 2.274, 21.314], ["Ti", 3.433, 6.147, 21.3], ["Si", 2.122, 0.813, 21.292], ["Si", 7.425, 4.783, 21.279], ["Si", 9.534, 7.527, 21.291], ["Si", 4.169, 3.567, 21.286], ["Ti", 0.292, 0.842, 23.104], ["Ti", 5.604, 4.749, 23.102], ["Ti", 3.642, 1.841, 23.106], ["Ti", 8.973, 5.777, 23.099], ["Si", 7.845, 3.288, 23.114], ["Si", 4.959, 7.189, 23.106], ["Si", 2.891, 4.418, 23.109], ["Si", 5.79, 0.507, 23.106]]}, "run_times": ["r²SCAN relaxation of a bulk crystal, in our DFT code (1 atoms): 5 s on 8 vCPUs (AMD EPYC).", "r²SCAN relaxation of a bulk crystal, in our DFT code (8 atoms): 16 s on 16 vCPUs (AMD EPYC).", "r²SCAN relaxation of the bulk crystals on their common plane lattice, in our DFT code (8 atoms): 78 s on 16 vCPUs (Intel Xeon 6975P-C).", "search for the stack's forms with the learned potentials PET-MAD-XS and PET-MAD, 2 runs (101 atoms): 349 to 614 s each on 16 vCPUs (AMD EPYC, Intel Xeon).", "r²SCAN relaxation of the stack, in our DFT code, 4 runs (101 to 103 atoms): 356 to 754 s each on 16 vCPUs (AMD EPYC, AMD EPYC 9R45, Intel Xeon).", "r²SCAN single point of a strained bulk crystal, in our DFT code (8 atoms): 111 s on 16 vCPUs (Intel Xeon 6975P-C).", "r²SCAN single point, in our DFT code, 3 runs (45 to 101 atoms): 2,941 to 6,767 s each on 16 vCPUs (Intel Xeon, Intel Xeon Platinum 8488C).", "r²SCAN relaxation of one of the parted halves, in our DFT code, 2 runs (45 to 56 atoms): 88 to 108 s each on 16 vCPUs (AMD EPYC 9755, Intel Xeon).", "PBEsol relaxation of a bulk crystal, in our DFT code (1 atoms): 4 s on 8 vCPUs (AMD EPYC).", "PBEsol relaxation of a bulk crystal, in our DFT code (8 atoms): 16 s on 16 vCPUs (AMD EPYC).", "PBEsol single point, in our DFT code, 2 runs (45 to 56 atoms): 195 to 372 s each on 16 vCPUs (AMD EPYC, Intel Xeon).", "RPBE relaxation of a bulk crystal, in our DFT code (1 atoms): 5 s on 8 vCPUs (AMD EPYC).", "RPBE relaxation of a bulk crystal, in our DFT code (8 atoms): 41 s on 16 vCPUs (Intel Xeon).", "RPBE single point, in our DFT code, 2 runs (45 to 56 atoms): 322 to 607 s each on 16 vCPUs (Intel Xeon).", "PBEsol single point, in our DFT code (101 atoms): 23 s on one H100.", "RPBE single point, in our DFT code (101 atoms): 27 s on one H100.", "r²SCAN transmission in our DFT code, 2 runs (186 atoms): 71 to 545 s each on one H100.", "PBEsol transmission in our DFT code, 2 runs (186 atoms): 70 to 664 s each on one H100.", "LAK transmission in our DFT code, 2 runs (186 atoms): 109 to 697 s each on one H100.", "PBEsol+SOC transmission in our DFT code, 2 runs (186 atoms): 328 to 4,956 s each on one H100."]}